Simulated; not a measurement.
{"formula": "ZrPdCuGa", "space_group": "F-43m", "property": "optical response and colour of a metal", "method": {"name": "r²SCAN", "program": "dft", "known_error": "In our tests on 21 metals, its reflectance near 633 nm missed the measured one by 4 percentage points in the median, but by 19 to 28 in copper, TiN and AuAl₂, and in an earlier test by 38 in VN."}, "notes": ["The spectrum is that of independent particles, without local fields or spin–orbit coupling. The free electrons' damping isn't calculated, but taken as 0.1 eV. The transitions between bands are smeared by 0.1 eV, and their lifetimes, which would smooth peaks and dips, are left out.", "A reflectance is a flat surface's at normal incidence, and the colour is that of its mirror reflection in daylight. They and ε are means over polarisations. The film is free-standing and has that mean ε, and the sunlight is AM1.5G. The sphere is far smaller than the wavelength, and a value for a range is a mean over photon energy. The dip is the lowest clear local minimum from 390 to 750 nm, and its place is only rough.", "r²SCAN puts the filled d bands of Cu too high, so any transitions from them begin too low, in a true metal by some tenths of an eV.", "The lowest plasmon is taken as the first energy at which ε₁ rises through zero with an ε₂ under 2, or under 5 if that zero is sharp. The strongest peak of energy loss can lie far higher. Over 8 eV ε₁ often grazes zero, so the plasmon can be many eV wide, and another zero could have counted. Its energy hasn't been tested against measurement."], "structure": {"cell": {"a": 6.308}, "sites": [["Zr", "4a", 0, 0, 0], ["Pd", "4c", 0.25, 0.25, 0.25], ["Cu", "4d", 0.75, 0.75, 0.75], ["Ga", "4b", 0.5, 0.5, 0.5]], "relaxed_in": "r²SCAN", "starting_structure": "a calculated one from the Alexandria database"}, "values": {"unscreened_plasma_energy_of_free_electrons_eV": 3.87, "lowest_plasmon_eV": 14.19, "interband_onset_eV": 0.43, "reflectance_percent": {"450 nm": 45, "550 nm": 41, "633 nm": 50, "650 nm": 51}, "permittivity_at_633_nm": {"ε1": 1.4, "ε2": 17}, "dip_in_reflectance": {"wavelength_nm": 410, "reflectance_percent": 38}, "interband_ε2": {"0.5 eV": 4.9, "0.75 eV": 27, "1 eV": 32, "1.25 eV": 28, "1.5 eV": 24, "2 eV": 16, "3 eV": 11, "5 eV": 15}, "colour_CIELAB": {"L*": 72, "a*": 6, "b*": 0, "C*": 6}, "sunlight_absorbed_by_an_opaque_piece_percent": 49, "daylight_through_a_10_nm_film_percent": 32, "absorption_of_a_small_sphere_in_water_um2_per_um3": {"400 to 700 nm": 14, "700 to 1350 nm": 5.2}, "mean_interband_ε2_from_800_to_2500_nm": 26}, "ground_state": {"method": "r²SCAN", "program": "dft", "energy_above_hull_meV_per_atom": 66, "magnetic_order": "none"}, "notes_on_the_results": {"notes": ["The mean ε₁ first rises through zero at 0.54 eV, but with an ε₂ of 18 that is too damped to count as a plasmon. The lowest zero that is sharp, or has little loss, is the plasmon at 14.19 eV.", "Up to 8 eV, the mean ε₂ of the transitions between bands has local peaks of 32 at 1.0 eV and 17 at 3.8 eV. It first reaches 1 at 0.43 eV. A clear window, in which it stays under 1 just above the plasmon, is looked for only where the plasmon lies under 5 eV.", "Between 0.5 and 5 eV, a small sphere of it in water absorbs with its most prominent peak at 2.92 eV, where its cross-section for each volume is 19 μm² per μm³ and ε is 3.8 + 12i. By 5 eV that cross-section has risen further, to 34. The sphere's plasmon needs ε₁ near −3.5 and a small ε₂."]}, "run_times": {"this_property": ["r²SCAN single point with independent-particle optics (4 atoms, 1,024 k-points, 62 bands, k·p interpolation between the k-points): 26 s on 4 vCPUs (AMD EPYC)."]}}